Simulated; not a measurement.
{"formula": "Ru2ZrSi", "space_group": "Fm-3m", "property": "elastic stiffness", "method": {"name": "r²SCAN, from the stresses under strains of about 1% with the atoms relaxed, at 0 K", "program": "dft", "known_error": "In our tests of r²SCAN on semiconductors and insulators without moments, the bulk modulus was typically 6% from the measured one (167 crystals), and the shear modulus 4%, mostly too high (57)."}, "notes": ["The constants are the independent ones, in Voigt's notation.", "The first three moduli are a polycrystal's, as Hill's means of Reuss's and Voigt's bounds, and they give the sound speeds and the Debye temperature. The hydrostatic bulk modulus is a single crystal's, in the limit of zero pressure. The minimum conductivity is Cahill's estimate of what vibrations alone would carry in the same solid fully disordered, at high temperature, and isn't the crystal's.", "An elastically stable crystal can still have unstable vibrations.", "The remaining notes are on the crystal's structure and ground state.", "In an intermetallic compound, boride, carbide or silicide of a transition metal, the gap in r²SCAN can be too wide as well as too narrow."], "structure": {"cell": {"a": 6.176}, "sites": [["Ru", "8c", 0.25, 0.25, 0.25], ["Zr", "4a", 0, 0, 0], ["Si", "4b", 0.5, 0.5, 0.5]], "relaxed_in": "r²SCAN", "starting_structure": "a calculated one from the Materials Project"}, "values": {"bulk_modulus_GPa": 236, "shear_modulus_GPa": 113, "young_modulus_GPa": 292, "poisson_ratio": 0.29, "elastically_stable": true, "elastic_constants_GPa": {"C11": 427, "C12": 141, "C44": 96.4}, "density_g_per_cm3": 9.06, "hydrostatic_bulk_modulus_GPa": 236, "bulk_modulus_bounds_GPa": [236, 236], "shear_modulus_bounds_GPa": [111, 115], "universal_anisotropy_index": 0.19, "bulk_over_shear_modulus": 2.09, "young_moduli_along_x_y_z_GPa": [357, 357, 357], "linear_compressibilities_along_x_y_z_per_TPa": [1.41, 1.41, 1.41], "longitudinal_sound_speed_km_per_s": 6.54, "transverse_sound_speed_km_per_s": 3.53, "mean_sound_speed_km_per_s": 3.94, "debye_temperature_K": 479, "minimum_lattice_thermal_conductivity_W_per_m_K": 1.3}, "ground_state": {"method": "r²SCAN", "program": "dft", "energy_above_hull_meV_per_atom": 0, "magnetic_order": "none"}, "run_times": {"this_property": ["r²SCAN relaxation in a fixed cell for the elastic constants, 2 runs (4 atoms, 17×17×17 k-mesh, 3 steps): 31 to 36 s each on 16 vCPUs (AMD EPYC)."]}}